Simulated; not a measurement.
{"formula": "MgHgO2", "space_group": "R-3m", "property": "Seebeck coefficient against doping and temperature", "of": {"carriers": "holes"}, "method": {"name": "Boltzmann equation at a constant relaxation time, on HSE06's bands with spin–orbit coupling, as our own script fitted them to its levels and r²SCAN's", "program": "The DFT code and BoltzTraP2 26.3.1"}, "notes": ["BoltzTraP2 interpolated the bands from 418 k-points that symmetry leaves distinct, and misses further points near the edges by about 2 meV.", "Each mass is that of one parabolic band with as many holes and the same conductivity or Seebeck coefficient.", "The values without an axis are for grains of all orientations side by side.", "While one sign of carrier conducts, the coefficient depends on how the relaxation time changes with energy, and not on its length. The second set of values has scattering in proportion to the density of states, which in doped crystals missed measurements by more, nearly always falling short, and sometimes had the wrong sign.", "Doping only moves the Fermi level in the static crystal's bands, which is crude at 10²¹ per cm³. Phonon drag and polarons are left out, and whether the crystal can be so doped or so heated isn't calculated.", "The remaining notes are on the crystal's structure and ground state.", "The gap in r²SCAN is typically 20 to 30% too narrow, by our tests.", "With spin–orbit coupling a gap in r²SCAN is usually too narrow, so it needn't be nearer the real one than the gap without."], "caution": "Some of these results are doubtful; see the notes after them.", "structure": {"cell": {"a": 3.199, "c": 18.042}, "sites": [["Mg", "3a", 0, 0, 0], ["Hg", "3b", 0, 0, 0.5], ["O", "6c", 0, 0, 0.3905]], "relaxed_in": "r²SCAN", "starting_structure": "a calculated one, made by putting other elements into a structure from the Materials Project or the Crystallography Open Database and relaxing it with the learned potential PET-OMat"}, "values": {"net_doping_per_cm3": [1e+18, 1e+19, 1e+20, 1e+21], "seebeck_coefficient_microvolt_per_K": {"300 K": [622, 426, 246, 115], "600 K": [762, 564, 369, 193], "900 K": [828, 630, 432, 243]}, "seebeck_coefficient_with_scattering_by_density_of_states_microvolt_per_K": {"300 K": [510, 314, 142, 66], "600 K": [654, 456, 266, 123], "900 K": [737, 539, 344, 174]}, "seebeck_coefficient_by_axis_microvolt_per_K": {"a": {"300 K": [616, 420, 246, 119], "600 K": [764, 566, 372, 196], "900 K": [829, 631, 434, 244]}, "c": {"300 K": [626, 430, 247, 111], "600 K": [759, 561, 366, 191], "900 K": [826, 628, 431, 243]}}, "conductivity_over_relaxation_time_1e18_per_ohm_m_s": {"300 K": [0.014, 0.14, 1.3, 12], "600 K": [0.013, 0.13, 1.3, 13], "900 K": [0.013, 0.13, 1.3, 13]}, "conductivity_over_relaxation_time_by_axis_1e18_per_ohm_m_s": {"a": {"300 K": [0.0095, 0.094, 0.88, 8.6], "600 K": [0.0088, 0.088, 0.88, 8.9], "900 K": [0.0088, 0.088, 0.88, 8.9]}, "c": {"300 K": [0.022, 0.22, 2.2, 20], "600 K": [0.021, 0.21, 2.1, 20], "900 K": [0.02, 0.2, 2.0, 20]}}, "fermi_level_below_the_valence_band_top_eV": {"300 K": [-0.11, -0.05, 0.01, 0.12], "600 K": [-0.3, -0.18, -0.06, 0.09], "900 K": [-0.51, -0.34, -0.15, 0.04]}, "conductivity_mass_in_electron_masses": {"300 K": [2.0, 2.1, 2.2, 2.3], "600 K": [2.2, 2.2, 2.2, 2.2], "900 K": [2.2, 2.2, 2.2, 2.2]}, "seebeck_mass_in_electron_masses": {"300 K": [2.7, 2.7, 3.1, 4.3], "600 K": [4.0, 4.0, 4.1, 4.5], "900 K": [4.4, 4.4, 4.5, 4.6]}, "highest_power_factor_over_relaxation_time_1e10_W_per_m_K2_s": {"300 K": 16, "600 K": 47, "900 K": 75}, "doping_at_that_power_factor_per_cm3": {"300 K": 1e+21, "600 K": 1e+21, "900 K": 1e+21}, "seebeck_coefficient_at_that_power_factor_microvolt_per_K": {"300 K": 115, "600 K": 193, "900 K": 243}, "gap_of_these_bands_eV": 3.08}, "ground_state": {"method": "r²SCAN", "program": "dft", "energy_above_hull_meV_per_atom": 0, "magnetic_order": "none"}, "notes_on_the_results": {"notes": ["The bands are r²SCAN's, corrected by a fit to HSE06's own levels at 62 k-points. Near the edges the fit misses a point that is left out of it by about 2 meV, on average.", "The bands have a gap of 3.08 eV, against a gap of 2.27 eV in r²SCAN with spin–orbit coupling.", "Within 0.3 eV of their top, the valence bands have maxima at the zone-boundary point k = (0, 0, 1.5) (one valley) and at the zone-boundary point k = (0, 0, 1.5) (one valley, 0.09 eV lower). Here k is in the reciprocal axes of the conventional cell. Valleys with a barrier of under 15 meV between them count as one.", "The highest power factor is sought among the dopings of 10¹⁷ to 10²¹ per cm³ that give the coefficient the carriers' own sign, and leave the Fermi level within 0.5 eV of the gap. At 300, 600 and 900 K it is still rising at one of those limits."], "on_the_method": {"known_error": "In our only tests with gaps over 1 eV in r²SCAN, on three oxides and TiCoSb, whose gaps reach 2.2 eV, it fell short of all 14 measured coefficients, typically by a third."}}, "run_times": {"this_property": ["r²SCAN+SOC single point with band energies, 4 runs (4 atoms, 196 k-points): from 5 s (bands at 23 k-points) to 14 s (bands at 80 k-points) on 4 vCPUs (AMD EPYC), summing to 33 s.", "r²SCAN+SOC single point with band energies, 2 runs (4 atoms, 196 k-points): 7 s (bands at 198 k-points) and 9 s (bands at 168 k-points) on 16 vCPUs (AMD EPYC).", "Gaussian-process model of a hybrid's correction to the bands, 3 runs: 1 s each on 4 vCPUs (AMD EPYC), summing to 3 s.", "HSE06+SOC single point with band energies, 2 runs (4 atoms, 100 k-points, light settings): 23 s (bands at 20 k-points) and 32 s (bands at 28 k-points) on 16 vCPUs (AMD EPYC).", "BoltzTraP2, band interpolation and Boltzmann transport (4 atoms, 5 bands, 418 irreducible k-points): 6 s on 4 vCPUs (AMD EPYC).", "BoltzTraP2, band interpolation and search for valleys (4 atoms, 5 bands, 418 irreducible k-points): 5 s on 4 vCPUs (AMD EPYC).", "Together these used 22 vCPU-minutes."]}}